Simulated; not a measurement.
{"formula": "LaOBr", "space_group": "P4/nmm", "property": "relaxed structure and ground state", "method": {"name": "r²SCAN", "program": "VASP 6.6.1", "in_general": "The crystal is relaxed with density functional theory in VASP, a plane-wave PAW code, using r²SCAN, a meta-GGA functional, with spin. DFT starts from a learned potential's guess (PET-MAD or PET-OMat) where that lies near the starting structure, and from the starting structure too where the guess goes far. A few collinear magnetic orders are tried wherever a moment survives, and the relaxation keeps the starting symmetry unless such an order lowers it. All this is at 0 K, for perfectly ordered crystals, without zero-point energy, spin–orbit coupling, a Hubbard U or long-range dispersion forces. VASP gives the energies, forces and stresses, and our own optimiser moves the atoms and the cell, with the stress corrected for the finite cutoff."}, "values": {"volume_Å3_per_atom": 21.83, "density_g_per_cm3": 5.95, "formation_energy_eV_per_atom": -3.306, "cohesive_energy_eV_per_atom": 5.99, "band_gap_eV": 4.3, "least_direct_gap_eV": 4.3, "magnetic_order": "none"}, "structure": {"origin_choice": 2, "cell": {"a": 4.139, "c": 7.647}, "sites": [["La", "2c", 0.25, 0.25, 0.1571], ["O", "2a", 0.75, 0.25, 0], ["Br", "2c", 0.25, 0.25, 0.6428]], "relaxed_in": "r²SCAN", "starting_structure": "a measured one from the Crystallography Open Database", "before_relaxation": {"space_group": "P4/nmm", "origin_choice": 2, "cell": {"a": 4.159, "c": 7.392}, "sites": [["La", "2c", 0.25, 0.25, 0.1622], ["O", "2a", 0.75, 0.25, 0], ["Br", "2c", 0.25, 0.25, 0.6349]]}}, "measured": ["Measured at an unlisted temperature: a = 4.159 Å and c = 7.392 Å (Haeuseler and Jung, Materials Research Bulletin 21, 1291, 1986; COD 1530049). The relaxed volume is 2.5% larger. In the measured cell, the relaxed fractional coordinates put every atom within 0.06 Å of its measured place."], "notes_on_the_results": {"notes": ["Relaxed LaOBr: space group P4/nmm, 6 atoms in the primitive cell, 21.83 Å³ per atom, 5.95 g/cm³", "Neighbours: La has 4 O at 2.39 Å and 5 Br (4 at 3.30 and 1 at 3.71 Å) [1 more Br at 3.93 Å]. O has 4 La at 2.39 Å. Br has 5 La (4 at 3.30 and 1 at 3.71 Å). The shortest La–La distance is 3.79 Å.", "The strongest bonds, judged by their lengths, form a three-dimensional network, which would be layers without the La–Br bonds of 3.71 Å or more.", "Formation energy: −3.306 eV per atom, from double hcp La (space group P6_3/mmc), O₂ molecules and solid Br₂ (space group Cmce).", "Magnetism: no moments survive from a start with parallel spins.", "Band gap (r²SCAN): 4.30 eV, direct, at Γ."]}, "run_times": {"this_calculation": ["VASP, r²SCAN single point, 2 runs (6 atoms): 1.7 min (150 k-points) and 2.0 min (75 k-points, spin-polarised, light settings) on 4 vCPUs (AMD EPYC).", "The learned potential PET-OMat, finite-difference Hessian to precondition DFT's relaxation (6 atoms): 9 s on 4 vCPUs (Intel Xeon).", "VASP, r²SCAN relaxation (6 atoms, 75 k-points, 4 steps): 4.0 min on 4 vCPUs (AMD EPYC).", "VASP, r²SCAN single point with band energies (6 atoms, 64 k-points, bands at 70 k-points): 2.9 min on 4 vCPUs (AMD EPYC).", "Together these used 43 vCPU-minutes."]}}